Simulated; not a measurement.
{"formula": "Cs3Mo2O7Br", "space_group": "P6_3/mmc", "property": "lattice thermal conductivity", "of": {"temperature_K": 600}, "method": {"name": "the phonons' Boltzmann equation with three-phonon, four-phonon and isotope scattering, and wave-like tunnelling between branches, on forces from r²SCAN", "program": "The DFT code, phono3py 4.13 and FourPhonon 1.3, with our own scripts for the force constants", "known_error": "In our tests near 300 K, some in PBEsol, crystals that were too anharmonic for this method or had imaginary modes came out at 0.3 to 4 times the measured value."}, "notes": ["An element's sites are numbered in the order in which the structure lists them.", "Wavevectors q are in the reciprocal axes of the conventional cell.", "The remaining notes are on the crystal's structure and ground state.", "In a wide-gap oxide of Ti, V, Nb, Ta, Mo or W, the gap in r²SCAN is typically 0 to 15% below the measured edge of absorption, by our tests."], "caution": "Some of these results are doubtful; see the notes after them.", "structure": {"cell": {"a": 6.428, "c": 16.622}, "sites": [["Cs", "2c", "1/3", "2/3", 0.25], ["Cs", "4f", "1/3", "2/3", 0.5419], ["Mo", "4e", 0, 0, 0.1363], ["O", "2b", 0, 0, 0.25], ["O", "12k", 0.1462, 0.2924, 0.0997], ["Br", "2d", "1/3", "2/3", 0.75]], "relaxed_in": "r²SCAN", "starting_structure": "a measured one from the Crystallography Open Database"}, "values": {"conductivity_W_per_m_K": null}, "ground_state": {"method": "r²SCAN", "program": "dft", "energy_above_hull_meV_per_atom": 0, "magnetic_order": "none"}, "notes_on_the_results": {"notes": ["The conductivity isn't settled, since at 600 K the calculated widths of its phonons are on average 29.3% of their frequencies, counting none as over 100%, and we trust this perturbation theory only up to 8%. Without four-phonon scattering, whose calculated rates are unsure once they are so high, the mean width would be 8.4%. The fitted force constants give no imaginary phonon.", "The solution itself came to 0.52 W/(m K), as a mean over directions. That and the figures below may be far off, and count as no values. In our tests, crystals that were too anharmonic mostly came out at 0.4 to 0.9 times their measured conductivities, but CuI at 4 times. The force constants were fitted to the forces in 46 randomly displaced supercells, with Born charges found by perturbation theory with r²SCAN.", "By direction, the solution came to 0.51 W/(m K) in the plane of a and b, and 0.53 along c.", "The heat capacity is 1.68 MJ/(m³ K). In displacements as large as classical thermal motion's, the cubic forces are 23% of the harmonic ones. The strongest bonds set that figure, which says little of a loosely held atom. Over all the modes, most of which carry little heat, the phonons' widths are on average 29.3% of their frequencies, and would be 8.4% without four-phonon scattering. Four-phonon collisions make 44% of the scattering of those that carry the heat.", "Half of the heat is carried by phonons below 29 cm⁻¹, and nine tenths below 829, in a spectrum that reaches 959 and whose widest gap runs from 411 to 799. Half is carried by free paths of over 1.8 nm, in modes that hold 1.2% of the heat capacity. Half is carried by phonons that are faster than 1.4 km/s, and half by those that live longer than 1.2 ps. These medians follow whichever modes still carry the heat, so more scattering can raise them.", "By frequency, in steps of 100 cm⁻¹ from zero, the shares of the heat are 83, 0, 1, 4, 0, 0, 0, 0 and 9%, with 3% above 900. By branch, counted from the lowest at each wavevector, the first 6 carry 15, 17, 12, 7, 13 and 2%, and the other 72 together 35%.", "These are the 8 modes with the largest shares of the heat on this mesh of 243 wavevectors, each with its number of equivalent wavevectors, its frequency, speed and lifetime, and their joint share: branch 5 at q = (1/9, 0, 1/3), ×12, 29 cm⁻¹, 2.8 km/s, 1.9 ps, 6.2%; branch 3 at q = (1/9, 0, 0), ×6, 18 cm⁻¹, 2.6 km/s, 3.6 ps, 5.7%; branch 5 at q = (0, 0, 1/3), ×2, 24 cm⁻¹, 3.4 km/s, 4.6 ps, 5.0%; branch 2 at q = (1/9, 0, 1/3), ×12, 16 cm⁻¹, 1.6 km/s, 4.2 ps, 4.7%; branch 2 at q = (1/9, 0, 0), ×6, 11 cm⁻¹, 1.7 km/s, 5.5 ps, 3.6%; branch 65 at q = (1/9, 0, 1/3), ×12, 835 cm⁻¹, 6.7 km/s, 0.27 ps, 2.6%; branch 1 at q = (1/9, 0, 0), ×6, 9 cm⁻¹, 1.3 km/s, 6.9 ps, 2.6%; branch 1 at q = (1/9, 0, 1/3), ×12, 14 cm⁻¹, 1.4 km/s, 2.9 ps, 2.5%. The modes nearest Γ also stand for the longer waves that the mesh misses, so their shares, and those of the lowest frequencies, depend on the mesh. The four-phonon rates are sampled at random, so the lifetime and share of a mode that is scattered mostly that way can be far off.", "It would be 45% higher without four-phonon scattering, the same with one isotope of each element, and the same by relaxation times. Tunnelling between modes gives 75% of it, or 0.39 W/(m K), which is left out of the shares of the heat above. Our own correction for the longest sound waves, which phono3py's mesh samples poorly, gives 3% of the conductivity. In grains of 100 nm, whose walls scatter every phonon, it is 0.51 W/(m K), or 98% as much. That includes 0.39 W/(m K) of tunnelling, which was calculated again with the walls' scattering added to the modes' widths. Of the heat in those grains, tunnelling aside, half is carried below 30 cm⁻¹ and nine tenths below 830, and the lowest three branches carry 43%. Tunnelling isn't calculated again for the mean values without four-phonon scattering and with one isotope of each element, but is held at 0.39 W/(m K).", "By the fitted force constants, the lowest optical mode at Γ is 29 cm⁻¹, moving the atoms mostly perpendicular to c, with 38% of its kinetic energy on Cs (38% on Cs1), 33% on Br, 17% on Mo and 12% on O; and the lowest mode of the waves that double the cell, at A, is 16 cm⁻¹, moving the atoms mostly perpendicular to c, with 51% of its kinetic energy on Cs (32% on Cs2 and 19% on Cs1), 23% on Mo, 14% on O (12% on O2) and 13% on Br. Under 40 cm⁻¹ the fit can be off by tens of cm⁻¹, and can hide a weak instability. A mode can be low because its atoms are heavy, so these shares needn't show which atom is held most loosely.", "At 600 K its phonons are strongly damped. Heat then also shifts their frequencies, which is left out, and can change the value by a third or more. The widths and the four-phonon share may be too high, and the conductivity too low, since the crystal has stiff bonds, with phonons up to 959 cm⁻¹, and where such bonds swing, as in a molecular ion, this method can overstate four-phonon scattering.", "A separate calculation of its harmonic spectrum, by frozen waves, found no imaginary mode at its own wavevectors."]}, "run_times": {"this_property": ["Drawing of randomly displaced supercells: 2 s on 4 vCPUs (AMD EPYC).", "r²SCAN single point, 50 runs: from 7 s (78 atoms, 2 k-points) to 26 s (130 atoms, 2 k-points) on 16 vCPUs, summing to 13 min.", "r²SCAN DFPT permittivity and Born charges with their ground state (26 atoms, 32 k-points, further k-points of its own for the field's response): 21 s on 16 vCPUs (AMD EPYC).", "phono3py and FourPhonon, phonon Boltzmann transport with three-phonon scattering and randomly sampled four-phonon processes, after a fit of force constants to given forces (26 atoms, 243 three-phonon q-points): 2.8 min on 16 vCPUs (AMD EPYC).", "Together these used 4.3 vCPU-hours."]}}